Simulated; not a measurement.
{"formula": "Ca2Ag2IrO6", "space_group": "C2/m", "property": "lattice thermal conductivity", "of": {"temperature_K": 300}, "method": {"name": "the phonons' Boltzmann equation by relaxation times, with three-phonon and isotope scattering but none by spins, and wave-like tunnelling between branches, on forces from r²SCAN", "program": "The DFT code and phono3py 4.13, with our own scripts for the force constants", "known_error": "In our tests near 300 K, some in PBEsol, crystals that were too anharmonic for this method or had imaginary modes came out at 0.3 to 4 times the measured value."}, "notes": ["The crystal is taken as perfectly ordered, and any mixing of its elements on one kind of site, as in a solid solution, would usually lower the conductivity, and greatly if their masses differ widely.", "The forces are those of the antiferromagnetic state that was calculated, at 0 K. Heat that the spins carry is left out, and so is their scattering of phonons. That scattering would lower the lattice's part, above all where the spins are disordered. In our test at 300 K, MnF₂, MnO and MnTe, and NiO and Fe₂O₃ with a U, came out at 0.7 to 1.4 times their measured conductivities, but Cr₂O₃ at 3.4 times.", "Wavevectors q are in the reciprocal axes of the conventional cell.", "The values leave out spin–orbit coupling.", "The remaining notes are on the crystal's structure and ground state.", "The magnetic orders were compared without spin–orbit coupling, which is strong on Ir, and can change which is lowest.", "r²SCAN can choose the wrong magnetic order, or give one to a crystal that really has none."], "caution": "Some of these results are doubtful; see the notes after them.", "structure": {"cell": {"a": 5.746, "b": 10.022, "c": 6.212, "beta": 95.69}, "sites": [["Ag", "4g", 0, 0.1476, 0], ["Ca", "4h", 0, 0.3352, 0.5], ["Ir", "2c", 0, 0, 0.5], ["O", "4i", 0.2952, 0, 0.6652], ["O", "8j", 0.121, 0.1441, 0.3259]], "relaxed_in": "r²SCAN", "starting_structure": "a calculated one from the Alexandria database"}, "values": {"conductivity_W_per_m_K": null}, "ground_state": {"method": "r²SCAN", "program": "dft", "energy_above_hull_meV_per_atom": 70, "magnetic_order": "antiferromagnetic"}, "notes_on_the_results": {"notes": ["The conductivity isn't settled, since the fitted force constants give imaginary phonons, among them one of 12i cm⁻¹ at q = (0, 1/3, 0) (in the Brillouin zone of C2/m), with 50% of its kinetic energy on Ag, 22% on Ir, 15% on Ca and 13% on O, so the crystal may be unstable at 0 K in this method, though the error from the fit or the k-points can be as large in a soft mode.", "With the imaginary modes simply left out, phono3py gives 6.0 W/(m K) at 300 K, as a mean over directions, with principal values from 3.7 to 9.6. That is by relaxation times and tunnelling, and without four-phonon scattering. It may be far off, and counts as no value. In our test in DFT, five real crystals with modes of up to 110i cm⁻¹ came out at 0.3 to 1.9 times their measured conductivities.", "Its harmonic spectrum, by frozen waves, leaves it unsettled whether any mode is imaginary. The lowest came out at 7i cm⁻¹ at q = (0, 1/4, 0).", "The remaining notes are on the crystal's structure and ground state.", "Without a U, the gap in r²SCAN of a compound with moments on an open d shell can be several times too narrow."]}, "run_times": {"this_property": ["Drawing of randomly displaced supercells: 2 s on 4 vCPUs (AMD EPYC).", "r²SCAN single point, 68 runs (spin-polarised): from 42 s (66 atoms, 18 k-points) to 9.7 min (110 atoms, 3×3×3 k-mesh) on 16 vCPUs, summing to 3.3 h.", "PBEsol+U single point, 12 runs (22 atoms, spin-polarised): from 16 s (18 k-points, light settings) to 52 s (30 k-points) on 4 vCPUs (Intel Xeon), summing to 6.7 min.", "PBEsol+U single point, 2 runs (22 atoms, spin-polarised): 14 s (144 k-points) and 17 s (135 k-points) on 16 vCPUs (AMD EPYC).", "PBEsol+U search for the lowest filling of the orbitals, 2 runs (22 atoms, 9 k-points, spin-polarised, light settings): 12 to 14 s each on 4 vCPUs (Intel Xeon).", "PBEsol+U relaxation (22 atoms, 60 k-points, spin-polarised, 6 steps): 15 s on 16 vCPUs (AMD EPYC).", "PBEsol+U single point with band energies, 2 runs (22 atoms, 135 k-points, spin-polarised): 13 s (bands at 5 k-points) and 38 s (bands at 112 k-points) on 16 vCPUs (AMD EPYC).", "phono3py, harmonic phonons, after a fit of force constants to given forces (11 atoms, 810 q-points): 68 s on 16 vCPUs (AMD EPYC).", "phono3py, phonon Boltzmann transport by relaxation times with three-phonon scattering, after a fit of force constants to given forces (11 atoms, 810 q-points): 3.9 min on 16 vCPUs (AMD EPYC).", "Together these used 55 vCPU-hours."]}}